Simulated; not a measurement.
{"formula": "KSrCoH6", "space_group": "F-43m", "property": "doping limits", "method": {"name": "r²SCAN supercells of the charged native defects, at one k-point, corrected for their size, and set against HSE06's band edges", "program": "VASP 6.6.1, with our DFT code for the band edges and the permittivity, and pydefect 0.10.1 for the correction", "known_error": "Where two crystals' limits differed by 0.75 eV or more, the one with the lower value had reached the higher measured carrier density in 26 of 26 p-type pairs, mostly against three oxides, and 36 of 47 n-type ones, and in wide gaps the limits can be too hopeful by 0.7 eV or more."}, "notes": ["A limit is the Fermi level at which the first of these native defects costs nothing, and says nothing of whether a dopant dissolves or is shallow.", "The remaining notes are on the crystal's structure and ground state.", "The gap in r²SCAN is typically 20 to 30% too narrow, by our tests."], "values": {"host_band_gap_eV": 4.38, "p_type_limit_above_valence_band_eV": null, "n_type_limit_below_conduction_band_eV": null, "growth_for_these_limits": "the one that needs the least gas", "are_only_lower_bounds": true}, "structure": {"cell": {"a": 7.536}, "sites": [["K", "4a", 0, 0, 0], ["Sr", "4b", 0.5, 0.5, 0.5], ["Co", "4c", 0.25, 0.25, 0.25], ["H", "24g", 0.0448, 0.25, 0.25]], "relaxed_in": "r²SCAN", "starting_structure": "a calculated one, made by putting other elements into a structure from the Materials Project or the Crystallography Open Database and relaxing it with the learned potential PET-OMat"}, "ground_state": {"method": "r²SCAN", "program": "our DFT code", "energy_above_hull_meV_per_atom": 0, "magnetic_order": "none"}, "notes_on_the_results": {"notes": ["The limits are from vacancies of K, Sr, Co and H; the vacancy of a whole CoH₆ ion; interstitial K, Sr, Co and H; the antisites K on H, Sr on H, Sr on K, Co on H, Co on K, Co on Sr, H on Sr, H on Co and K on Sr. Net charges are in brackets, with any spin. With its electrons paired, each is taken at its usual charges, or, if it has none, at growing charges of both signs, up to one that is too great for it, and beyond 4 only as far as its ions' full charges lead. Unpaired electrons are tried where one of those states has a level for them. A listed state needn't be the defect's stable one anywhere in the gap, and at a high charge may include carriers that the host traps beside it. High spins are tried on an added Co atom, but seldom on those around a defect. No molecular ion was calculated as an interstitial. The supercell has 72 atoms, and its images lie 10.7 Å apart. There, at one mean-value k-point, away from Γ, VASP relaxed 69 defect structures with PBEsol, and then, with r²SCAN, each defect's best at each charge that it held. A relaxation stops, often at its first step in the second functional, once it is predicted to gain under 4 meV more in the first or 8 meV in the second, and that gain is counted. One that runs out of steps may have up to 50 meV left. The size correction (after Kumagai and Oba) uses a static permittivity of 7.7.", "Aligned by the mean electrostatic potential, HSE06's valence-band top lies 1.50 eV below r²SCAN's, and its conduction-band bottom 0.50 eV above r²SCAN's, whose gap is 2.37 eV with the supercell's settings. HSE06 may make the gap of a non-magnetic compound of Co far too wide, as it does that of pyrite, FeS₂, by over 1 eV, and the limits then too deep. The chemical potentials are bounded by the crystal's competing phases, calculated in our DFT code with r²SCAN at 0 K, and by H₂ at 1000 K and 1 bar, with free energies from CODATA and the NIST-JANAF tables. Any lower form of its own formula is ignored.", "p-type limit: not settled, since a calculation gave no energy for interstitial Co (3+) and Co on K (2+), which might pin first. The structures that did settle put it at 3.92 eV or more, counted from the valence-band top into the gap. With the Fermi level at that value, Sr on K (+) costs nothing. This is with chemical potentials, counted from the elements at 0 K, of −0.05 eV for K, −0.96 eV for Sr, 0.00 eV for Co and −0.53 eV for H, in equilibrium with elemental Co, solid KH from the Materials Project and solid Sr₂CoH₆ (structure by analogy). By these energies the crystal can't form from H₂ at 1000 K and 1 bar (−0.71 eV for H), so the growth that needs the least of that gas is taken, whether or not it is the best. For p-type doping it is usually the worst. The limit depends on how stable solid Sr₂CoH₆ really is, for which only a predicted structure was used.", "In that growth, with the Fermi level at the valence-band top, the formation energies, in the order in which the donors would pin it, are −3.92 eV for Sr on K (+), −4.83 eV for the CoH₆ vacancy (2+, spin 1/2), −2.12 eV for interstitial K (+), −4.09 eV for interstitial Sr (2+), −6.14 eV for the CoH₆ vacancy (3+), −3.72 eV for Sr on H (2+, spin 1/2), −1.65 eV for K on H (+, spin 1/2), −3.22 eV for K on H (2+), −4.74 eV for Sr on H (3+), −1.45 eV for interstitial H (+), −1.42 eV for the H vacancy (+), −2.38 eV for Co on H (2+, spin 1), −3.26 eV for Co on H (3+, spin 3/2), −0.61 eV for Sr on H (+), −0.59 eV for Co on H (+, spin 1/2), 1.58 eV for Co on Sr (2+, spin 3/2) and 2.76 eV for Co on Sr (+, spin 1). Sr on K (+) has 12 H at 2.61 Å and 4 Co at 3.17 Å, where K had 12 H at 2.69 Å and 4 Co at 3.26 Å.", "n-type limit: not settled, since a calculation gave no energy for the H vacancy (−), which might pin first. The structures that did settle put it at 0.11 eV or more, counted from the conduction-band bottom into the gap. With the Fermi level at that value, K on Sr (−) costs nothing. This is in the same growth. The limit depends on how stable solid Sr₂CoH₆ really is, for which only a predicted structure was used.", "In that growth, with the Fermi level at the conduction-band bottom, the formation energies, in the order in which the acceptors would pin it, are −0.11 eV for K on Sr (−), 0.67 eV for the K vacancy (−), 1.62 eV for the Sr vacancy (2−), 0.84 eV for interstitial H (−), 3.50 eV for the Co vacancy (3−), 5.95 eV for Co on H (4−), 3.12 eV for Co on H (2−, spin 1), 3.56 eV for H on Co (2−), 2.81 eV for Co on H (−, spin 1/2), 2.88 eV for H on Sr (−) and 3.37 eV for the Sr vacancy (−, spin 1/2). Where a defect costs more at a greater charge, by these energies it never takes that charge with the Fermi level in the gap. K on Sr (−) has 12 H at 2.79 Å and 4 Co at 3.37 Å, where Sr had 12 H at 2.69 Å and 4 Co at 3.26 Å.", "K on H (2−), K on H (−), Sr on H (−) and Co on H (3−) are left out, since each doesn't hold that charge here, and gives electrons to the conduction band or to distant atoms. K on H (4+) and Co on H (4+) are left out, since each gave no energy, so a limit may in truth lie deeper in the gap. Whether a defect holds a charge was tested only in PBEsol or r²SCAN, so a state that is left out might be held with the Fermi level between r²SCAN's band edge and HSE06's. One of the runs for Co on H (2+, spin 1) gave no usable energy, so a cheaper form may have been missed. A hole or an electron in a wide orbital that is made of a band's own states is taken to move with that band's edge from r²SCAN to HSE06. The formation energies above include that change, which is 0.50 eV for Co on H (2−, spin 1), 1.01 eV for Co on H (4−) and 0.50 eV for Co on H (−, spin 1/2)."]}, "run_times": {"this_property": ["Our DFT code, r²SCAN single point (9 atoms, 5×5×5 k-mesh): 6 s on 4 vCPUs (Intel Xeon).", "Our DFT code, HSE06 single point with band energies (9 atoms, 5×5×5 k-mesh, bands at 2 k-points): 15 s on 16 vCPUs (Intel Xeon).", "Our DFT code, r²SCAN single point with band energies (9 atoms, 6×6×6 k-mesh, bands at 4 k-points): 9 s on 4 vCPUs (Intel Xeon).", "Our DFT code, r²SCAN DFPT Γ-point phonons, permittivity and Born charges with their ground state (9 atoms, 5×5×5 k-mesh, further k-points of its own for the field's response): 47 s on 4 vCPUs (Intel Xeon).", "pydefect, finite-size charge corrections, 102 runs: 1 to 3 s each on 4 vCPUs, summing to 3.6 min.", "Its runs, timed or not, include those on the perfect crystal, and any on an element, but not those behind its hull of competing phases."]}}